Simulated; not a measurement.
{"formula": "YMgPdIn", "space_group": "F-43m", "property": "optical response and colour of a metal", "method": {"name": "r²SCAN", "program": "dft", "known_error": "In our tests on 21 metals, its reflectance near 633 nm missed the measured one by 4 percentage points in the median, but by 19 to 28 in copper, TiN and AuAl₂, and in an earlier test by 38 in VN."}, "notes": ["The spectrum is that of independent particles, without local fields or spin–orbit coupling. The free electrons' damping isn't calculated, but taken as 0.1 eV. The transitions between bands are smeared by 0.1 eV, and their lifetimes, which would smooth peaks and dips, are left out.", "A reflectance is a flat surface's at normal incidence, and the colour is that of its mirror reflection in daylight. They and ε are means over polarisations. The film is free-standing and has that mean ε, and the sunlight is AM1.5G. The sphere is far smaller than the wavelength, and a value for a range is a mean over photon energy. The dip is the lowest clear local minimum from 390 to 750 nm, and its place is only rough.", "The lowest plasmon is taken as the first energy at which ε₁ rises through zero with an ε₂ under 2, or under 5 if that zero is sharp. The strongest peak of energy loss can lie far higher. Over 8 eV ε₁ often grazes zero, so the plasmon can be many eV wide, and another zero could have counted. Its energy hasn't been tested against measurement."], "structure": {"cell": {"a": 6.98}, "sites": [["Y", "4a", 0, 0, 0], ["Mg", "4b", 0.5, 0.5, 0.5], ["Pd", "4c", 0.25, 0.25, 0.25], ["In", "4d", 0.75, 0.75, 0.75]], "relaxed_in": "r²SCAN", "starting_structure": "a calculated one from the Alexandria database"}, "values": {"unscreened_plasma_energy_of_free_electrons_eV": 5.35, "lowest_plasmon_eV": 11.74, "interband_onset_eV": null, "reflectance_percent": {"450 nm": 40, "550 nm": 31, "633 nm": 52, "650 nm": 57}, "permittivity_at_633_nm": {"ε1": -3.8, "ε2": 6.2}, "dip_in_reflectance": {"wavelength_nm": 530, "reflectance_percent": 30}, "interband_ε2": {"0.5 eV": 36, "0.75 eV": 43, "1 eV": 29, "1.25 eV": 21, "1.5 eV": 12, "2 eV": 5.7, "3 eV": 13, "5 eV": 10}, "plasmonic_quality_−ε1/ε2_at_633_nm": 0.62, "colour_CIELAB": {"L*": 66, "a*": 16, "b*": -4, "C*": 17}, "sunlight_absorbed_by_an_opaque_piece_percent": 40, "daylight_through_a_10_nm_film_percent": 52, "absorption_of_a_small_sphere_in_water_um2_per_um3": {"400 to 700 nm": 22, "700 to 1350 nm": 6.2}, "mean_interband_ε2_from_800_to_2500_nm": 29}, "ground_state": {"method": "r²SCAN", "program": "dft", "energy_above_hull_meV_per_atom": 118, "magnetic_order": "none"}, "notes_on_the_results": {"notes": ["The mean ε₁ first rises through zero at 2.15 eV, but with an ε₂ of 6.2 that is too damped to count as a plasmon. The lowest zero that is sharp, or has little loss, is the plasmon at 11.74 eV.", "Up to 8 eV, the mean ε₂ of the transitions between bands has local peaks of 46 at 0.7 eV, 14 at 3.1 eV and 11 at 5.1 eV. It is already over 1 at 0.3 eV, the lowest energy that is looked at, so no onset is given. A clear window, in which it stays under 1 just above the plasmon, is looked for only where the plasmon lies under 5 eV.", "Between 0.5 and 5 eV, a small sphere of it in water absorbs with its most prominent peak at 2.00 eV, where its cross-section for each volume is 35 μm² per μm³ and ε is −2.9 + 6.0i. By 5 eV that cross-section has risen further, to 47. The sphere's plasmon needs ε₁ near −3.5 and a small ε₂."]}, "run_times": {"this_property": ["r²SCAN single point with independent-particle optics (4 atoms, 9×9×9 k-mesh, 62 bands, k·p interpolation between the k-points): 43 s on 4 vCPUs (Intel Xeon)."]}}